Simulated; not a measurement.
{"formula": "Mo9O26", "space_group": "P2/c", "property": "surface energy and work function", "of": {"face": "(0 0 1)", "terminations": ["MoO, with O at 0.29 Å and O at 0.74 Å beneath it as cut", "O, with O at 0.44 Å and MoO2 at 1.16 Å beneath it as cut"]}, "method": {"name": "r²SCAN on a slab", "program": "dft", "known_error": "In our r²SCAN tests, work functions were 0.2 eV too low on average and up to 0.7 (37 faces of 16 crystals), and five elements' mean surface energies within 21% of measurement; compounds' are untested."}, "notes": ["The surface stress is rough: in our test on one face of a metal, it went from 0.8 to 1.9 N/m with the mesh and the thickness.", "The cut breaks 6.7 Mo–O (1.92 to 1.99 Å) bonds per nm², for the two new faces together.", "The slab's two sides differ, so its energy and stress are their means, and any pair of numbers is in the order of the terminations.", "The slab's atoms weren't shaken in DFT, so any distortion that orders the orbitals at the face may have been missed. In our tests with a U on six faces whose ions have a choice of orbitals, shaking lowered two surface energies, by 12 and 23%.", "The slab is bare and stoichiometric. A learned potential (PET-OMat) chose its cut and starting positions, from which r²SCAN relaxed it, with its middle held. A reconstruction may have been missed, and no other thickness was tried."], "caution": "Some of these results are doubtful; see the notes after them.", "values": {"mean_surface_energy_J_per_m2": 0.87, "work_function_eV": null, "mean_tensile_surface_stress_averaged_over_directions_N_per_m": 0.5, "outer_atoms_move_out_from_slab_middle_A": [{"Mo": -0.44, "O": -0.16}, {"O": 0.16}]}, "structure": {"cell": {"a": 14.589, "b": 4.078, "c": 16.906, "beta": 95.33}, "sites": [["Mo", "2e", 0, 0.0809, 0.25], ["Mo", "4g", 0.1113, 0.0837, 0.9559], ["Mo", "4g", 0.2213, 0.0887, 0.6621], ["Mo", "4g", 0.3348, 0.0895, 0.3676], ["Mo", "4g", 0.4528, 0.0937, 0.5823], ["O", "2a", 0, 0, 0], ["O", "2e", 0, 0.4966, 0.25], ["O", "4g", 0.0598, -0.0033, 0.3537], ["O", "4g", 0.1138, 0.0122, 0.7062], ["O", "4g", 0.1144, 0.5, 0.9574], ["O", "4g", 0.1722, 0.0078, 0.561], ["O", "4g", 0.2276, 0.4946, 0.1642], ["O", "4g", 0.2333, 0.004, 0.4183], ["O", "4g", 0.2867, 0.0129, 0.2675], ["O", "4g", 0.3391, 0.493, 0.8712], ["O", "4g", 0.3468, 0.012, 0.6229], ["O", "4g", 0.4206, 0.002, 0.4705], ["O", "4g", 0.454, 0.4882, 0.0782], ["O", "4g", 0.4602, 0.011, 0.8351]], "relaxed_in": "r²SCAN", "starting_structure": "a calculated one from the Materials Project", "slab": {"atoms": 70, "thickness_A": 16.8, "surface_cell": {"a": 4.08, "b": 14.59, "gamma": 90.0}}}, "ground_state": {"method": "r²SCAN", "program": "dft", "energy_above_hull_meV_per_atom": 0, "magnetic_order": "none"}, "notes_on_the_results": {"notes": ["The crystal has next to no gap, but the slab has one of 0.37 eV, and its Fermi level is taken at the middle of that. So its levels are unreliable, and aren't given as values.", "Relaxing moves O atoms by up to 1.4 Å, so the values are of a face that has rearranged, and may no longer end as it was cut.", "In r²SCAN+U (U = 2.7 eV on Mo) the crystal has a gap of 0.32 eV. Here it's relaxed and cut without the U, which our slabs keep only for closed shells, or for magnets with a clear gap. The slab's d or f electrons may still have settled in other orbitals than the crystal's, which isn't checked directly.", "Another cut of this face gives 0.94 J/m², as the mean of its two sides.", "The remaining notes are on the crystal's structure and ground state.", "The ground state's bands, in r²SCAN, touch or overlap only slightly, and that functional can close a real gap."]}, "run_times": {"this_property": ["The learned potential PET-OMat, first guess at the structure, which DFT may not use (70 atoms): 16 s on 4 vCPUs (AMD EPYC).", "The learned potential PET-OMat, screening and relaxations of candidate slabs, 4 runs: from 3.1 min (at most 112 atoms, 1 face) to 13 min (at most 200 atoms, 5 faces) on 16 vCPUs (AMD EPYC), summing to 24 min.", "r²SCAN relaxation in a fixed cell, 2 runs (cell with vacuum): 8 s (70 atoms, 27 k-points, 9 steps) and 31 s (140 atoms, 18 k-points, 13 steps) on one H100 GPU.", "r²SCAN relaxation in a fixed cell (70 atoms, 27 k-points, cell with vacuum, 12 steps): 5.1 min on 16 vCPUs (AMD EPYC).", "r²SCAN single point, 5 runs: from 2.2 min (70 atoms, 280 k-points) to 7.2 min (140 atoms, 28 k-points, cell with vacuum) on 16 vCPUs, summing to 21 min.", "r²SCAN single point (70 atoms, 280 k-points): 6 s on one H100 GPU.", "r²SCAN single point with band energies, 4 runs (70 atoms, 56 k-points, cell with vacuum): from 3.0 min (bands at 21 k-points) to 3.9 min (bands at 26 k-points) on 16 vCPUs (AMD EPYC), summing to 14 min.", "r²SCAN relaxation in a fixed cell, 2 runs (70 atoms, 27 k-points, cell with vacuum): 2.6 min (8 steps) and 3.2 min (9 steps) on 16 vCPUs (AMD EPYC).", "r²SCAN single point, 2 runs (70 atoms, 56 k-points, cell with vacuum): 2.3 to 3.4 min each on 16 vCPUs (AMD EPYC).", "Together these used 20 vCPU-hours and 44 s of an H100.", "These runs were for 5 cuts of its faces together."]}}